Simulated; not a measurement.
{"formula": "SrSeF", "space_group": "Immm", "property": "band gap", "method": {"name": "HSE06, without phonons or spin–orbit coupling, but for the values that name the coupling", "program": "dft", "known_error": "In our tests on 27 semiconductors to which it gave under 1 eV, HSE06 missed the measured gap by 0.2 eV on average."}, "notes": ["HSE06's band edges were sought on its k-mesh, at points where the ground state's bands lie at or near their edges, and where its own levels pointed to a narrower gap. So a place that symmetry doesn't fix is usually taken from those bands, and is only rough.", "The change that spin–orbit coupling makes to the gap is from HSE06 made self-consistent with it.", "Coordinates of k are in the reciprocal axes of the conventional cell."], "caution": "The crystal's structure or ground state is in some doubt; see the notes after the results.", "structure": {"cell": {"a": 4.136, "b": 5.139, "c": 12.513}, "sites": [["Sr", "4i", 0, 0, 0.3383], ["Se", "4g", 0, 0.2296, 0], ["F", "4j", 0.5, 0, 0.2319]], "relaxed_in": "r²SCAN", "starting_structure": "a calculated one from the Alexandria database"}, "values": {"band_gap_eV": 0.52, "gap_type": "indirect", "valence_top_at": "zone-boundary point k = (0, 0, 1)", "conduction_bottom_at": "near k = (0, 0.5, 0)", "least_direct_gap_eV": 2.11, "least_direct_gap_at": "near k = (0, 0.5, 0)", "band_gap_with_spin_orbit_eV": 0.5, "least_direct_gap_with_spin_orbit_eV": 2.07}, "ground_state": {"method": "r²SCAN", "program": "dft", "energy_above_hull_meV_per_atom": 111, "band_gap_eV": 0.0, "magnetic_order": "none"}, "notes_on_the_results": {"notes": ["The structure was relaxed as a metal's, since r²SCAN leaves it no gap.", "The remaining notes are on the crystal's structure and ground state.", "The ground state's bands, in r²SCAN, touch or overlap only slightly, and that functional can close a real gap."]}, "run_times": {"this_property": ["HSE06 single point (6 atoms, 128 k-points): 14 s on 16 vCPUs (AMD EPYC).", "r²SCAN+SOC single point with band energies (6 atoms, 200 k-points, with a search for the band edges over many further k-points): 8 s on 16 vCPUs (AMD EPYC).", "HSE06+SOC single point (6 atoms, 128 k-points): 78 s on 16 vCPUs (AMD EPYC).", "Together these used 27 vCPU-minutes."]}}